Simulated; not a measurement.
{"formula": "CaLaAuTe3", "space_group": "C2/m", "property": "orbital make-up of the electronic states", "method": {"name": "r²SCAN+rVV10, with Löwdin's projections of the states", "program": "our DFT code", "known_error": "In our tests on 61 crystals, our DFT code and VASP agreed within 0.05 eV on a centre and 1 point on a share nine times in ten, but another choice of orbitals often changes a share by 10 to 60% of itself, and typically moves a centre by 0.1 eV, or by 0.3 for an early metal's d and 0.7 for a metal's p."}, "notes": ["Our DFT code projects the states on free atoms' orbitals, made orthogonal by Löwdin's method, and our own script averages over energy, so counts and shares are approximate.", "A shell's centre is the mean energy of the middle 80% of its filled states, over all its element's atoms, and its marks are the means around their 10% and 90% points. Its count includes its share of the bonds, so a formally empty shell has one too.", "Energies are from the valence-band top, and states are counted down to −12 eV, or −17 for La 5d, Te 5s and Te 5p. A shell may have gaps between its marks, so its centre is a mean and needn't be a level. Weight in a distant band can pull a mark far out, and the centre too.", "The shares of the highest filled and the lowest empty state are means over any states that are degenerate with them. Those within 0.3 eV can differ, since a flatter band nearby can outweigh that state.", "The empty d shell of Ca is projected on for the shares, and not for the counts.", "The d shells of Ca and La are wide enough to take in part of the neighbours' states, so their weight in the filled states can be too high.", "The f shell of La is empty in the free atom, so its count is mixed in from other states, and its weight in the filled states depends much on the projection.", "r²SCAN puts the empty f levels of La too low, so their share of the lowest empty states can be too high.", "These states are calculated without spin–orbit coupling, which would split Au 5d and Te 5p, and could mix or swap the make-up of the band edges.", "The remaining notes are on the crystal's structure and ground state.", "The ground state's two gaps alone don't show whether spin–orbit coupling has inverted the bands.", "Without spin–orbit coupling, a narrow gap in r²SCAN+rVV10 of a compound of Sb, Te, Hg or Tl can be too wide as well as too narrow."], "caution": "Some of these results are doubtful; see the notes after them.", "structure": {"cell": {"a": 20.65, "b": 4.329, "c": 8.707, "beta": 102.58}, "sites": [["Ca", "4i", 0.1141, 0, 0.5655], ["La", "4i", 0.1607, 0, 0.0903], ["Au", "4i", 0.4476, 0, 0.7852], ["Te", "2a", 0, 0, 0], ["Te", "2d", 0, 0.5, 0.5], ["Te", "4i", 0.3189, 0, 0.6322], ["Te", "4i", 0.3246, 0, 0.1679]], "relaxed_in": "r²SCAN+rVV10", "starting_structure": "a calculated one from the Open Quantum Materials Database"}, "values": {"filled_shells": {"La 5d": {"electrons_per_atom": 1.9, "centre_eV": null, "lower_mark_eV": null, "upper_mark_eV": -1.3}, "La 4f": {"electrons_per_atom": 0.2, "centre_eV": -1.8, "lower_mark_eV": -4.7, "upper_mark_eV": -0.8}, "Au 5d": {"electrons_per_atom": 9.8, "centre_eV": -4.2, "lower_mark_eV": -5.1, "upper_mark_eV": -2.4}, "Te 5s": {"electrons_per_atom": 1.8, "centre_eV": -11.07, "lower_mark_eV": -11.6, "upper_mark_eV": -9.0}, "Te 5p": {"electrons_per_atom": 4.8, "centre_eV": -2.53, "lower_mark_eV": -4.8, "upper_mark_eV": -1.1}}, "shares_within_0.3_eV_of_the_valence_band_top_percent": {"Te 5p": 65, "Au 5d": 20, "La 5d": 7, "La 4f": 2, "Ca 3d": 2, "the rest": 3}, "shares_within_0.3_eV_of_the_conduction_band_bottom_percent": {"Te 5p": 33, "La 5d": 8, "Ca 3d": 5, "Au 5d": 5, "La 4f": 4, "Te 5s": 2, "the rest": 44}, "shares_of_the_highest_filled_state_percent": {"Te 5p": 68, "Au 5d": 20, "La 5d": 7, "La 4f": 3, "Ca 3d": 1, "the rest": 2}, "shares_of_the_lowest_empty_state_percent": {"Te 5p": 22, "Te 5s": 12, "Ca 3d": 7, "La 4f": 4, "Au 5d": 3, "the rest": 52}}, "ground_state": {"method": "r²SCAN+rVV10", "program": "our DFT code", "energy_above_hull_meV_per_atom": 133, "magnetic_order": "none"}, "notes_on_the_results": {"notes": ["Part of La 5d lies far down, among the s bands, which pull its lower mark down to −9.3 eV, and can pull its centre too, which comes out at −3.17 eV, so neither is given as a value.", "The rest of the states lies in shells that aren't named, such as most elements' outer s, or in no orbital, as between the atoms. At the conduction-band bottom it is so large that the named shells are a poor description. Most metals' empty p shells aren't projected on, so their neighbours' counts and shares take in part of that weight."]}, "run_times": {"this_property": ["Our DFT code, r²SCAN+rVV10 single point with density of states, 2 runs (12 atoms, 196 k-points, 1,183-point k-mesh for the density of states): 2.5 to 3.0 min each on 16 vCPUs (Intel Xeon).", "Of these, the runs added for the analysis of the shells (methods run: r²SCAN+rVV10) used 48 vCPU-minutes.", "Of these, the runs added for the analysis of the band edges (methods run: r²SCAN+rVV10) used 41 vCPU-minutes.", "A calculation may also rest on runs that weren't added for it."]}}